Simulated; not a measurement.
{"formula": "Mn13Ge2", "space_group": "P-1", "property": "altermagnetism and spin splitting", "method": {"name": "r²SCAN", "program": "dft", "known_error": "Its classing of a given order agreed with a second analysis for all 137 antiferromagnets in our tests, so it is as sure as the calculated order and structure."}, "notes": ["These values belong to the calculated collinear order, which may well not be the real one, and another order would have others.", "The remaining notes are on the crystal's structure and ground state.", "r²SCAN can give a metal moments that are too large, or that the real one lacks, and can choose the wrong order.", "r²SCAN's large moments on Mn made several metals' volumes over 5% too large in our tests."], "caution": "The crystal's structure or ground state is in some doubt; see the notes after the results.", "structure": {"cell": {"a": 6.523, "b": 6.766, "c": 7.198, "alpha": 122.34, "beta": 120.09, "gamma": 86.91}, "sites": [["Mn", "1a", 0, 0, 0], ["Mn", "2i", 0.1488, 0.4718, 0.4211], ["Mn", "2i", 0.2573, 0.9372, 0.7879], ["Mn", "2i", 0.3779, 0.4016, 1.1676], ["Mn", "2i", 0.0827, 0.7371, 0.2259], ["Mn", "2i", 0.2207, 0.2148, 0.6159], ["Mn", "2i", 0.3114, 0.6797, 0.9856], ["Ge", "2i", 0.4575, 0.1608, 0.3862]], "relaxed_in": "r²SCAN", "starting_structure": "a calculated one from the Alexandria database"}, "values": {"is_altermagnet": false, "largest_spin_moment_within_a_sphere_μB": 3.78}, "ground_state": {"method": "r²SCAN", "program": "dft", "energy_above_hull_meV_per_atom": 51, "magnetic_order": "antiferromagnetic"}, "notes_on_the_results": {"notes": ["In the calculated order, spins are opposed in all of the Mn2–Mn3 pairs at 2.62 Å and in all of the Mn4–Mn5 pairs at 2.62 Å. An element's sites are numbered as they come in the structure. The real crystal's pattern can be another.", "It isn't an altermagnet, since a translation takes one spin's atoms to the other's, which makes the two spins' bands the same at every k-point. None of the orders that were searched is one.", "The remaining notes are on the crystal's structure and ground state.", "The crystal's relaxation moved far from the starting structure."]}}